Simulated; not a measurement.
{"formula": "Zn2SnSiAs4", "space_group": "I-42m", "property": "Bader charges", "method": {"name": "r²SCAN, with Bader's analysis of the density", "program": "our DFT code", "known_error": "In our tests on over 100 crystals, our DFT code's and VASP's mean charges of an element differed by 0.01 e in the median, and by about 0.3 e at most, in perchlorates, where our DFT code's match a calculation with all the electrons."}, "notes": ["A Bader charge is not an oxidation state: in a salt it's usually smaller, and in an alloy it also counts how the atoms share the space.", "Our own script averages the atoms' charges, and gives any maximum of the density on a bond between two like atoms of a non-metal or metalloid to those atoms.", "The values leave out spin–orbit coupling."], "caution": "The crystal's structure or ground state is in some doubt; see the notes after the results.", "structure": {"cell": {"a": 5.702, "c": 11.432}, "sites": [["Zn", "4d", 0, 0.5, 0.25], ["Sn", "2a", 0, 0, 0], ["Si", "2b", 0, 0, 0.5], ["As", "8i", 0.2297, 0.2297, 0.3697]], "relaxed_in": "r²SCAN", "starting_structure": "a calculated one from the Alexandria database"}, "values": {"mean_charges_e": {"Zn": 0.58, "Sn": 0.84, "Si": 1.24, "As": -0.81}, "mean_basin_volumes_Å3": {"Zn": 15.7, "Sn": 24.7, "Si": 14.3, "As": 28.9}}, "ground_state": {"method": "r²SCAN", "program": "our DFT code", "energy_above_hull_meV_per_atom": 15, "magnetic_order": "none"}, "notes_on_the_results": {"notes": ["The remaining notes are on the crystal's structure and ground state.", "In r²SCAN, a gap as narrow as this crystal's is often half the real one, or less."]}, "run_times": {"this_property": ["Our DFT code, r²SCAN single point with Bader charges (8 atoms, 200 k-points): 15 s on 4 vCPUs (AMD EPYC)."]}}